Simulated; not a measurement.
{"material": "amorphous SiO₂/largely crystalline HfO₂ with an oxide layer of 50% Be and 50% Mg", "family": "dipole layers between amorphous silica and largely crystalline hafnia", "design": {"dopant": "Mg", "codopant": "Be", "share": 50}, "added_cations_1e14_per_cm2": {"Be": 3.63, "Mg": 3.63}, "method": "Learned potentials made this structure. NEP89 quenched the two films, and PET-MAD relaxed them, and then, with every mass set to 25 u, melted the middle of the stack at 5000 K, held it at 3200 K for 4.5 ps, cooled it to 1400 K in 9 ps and then to 100 K, and relaxed it. r²SCAN at 500 eV (PAW, Γ point, dipole correction) then relaxed it for up to 12 steps, towards 0.12 eV/Å. Atoms tagged 0 stayed where the potentials put them, and those tagged 2 moved as one body. The undoped stacks' and crystalline oxides' values were calculated beforehand in the DFT code, with the same PAW files. A threshold shift is the vacuum step of a blank, which is the same stack with a layer of HfO₂, less this stack's.", "check_against_measurements": "This method missed its check: for six elements, differences between mean shifts were 0.32 V off, where 0.25 was allowed and predicting no change gives 0.44. That supports a large change's direction, and not its size. The other quantities are unchecked. No measured shift was compared for Be.", "limits": "There is no silicon channel, gate metal or fixed charge, and the layer was put at the interface by hand. The potentials have no explicit long-range electrostatics. PET-MAD's energies favour large dipoles more than r²SCAN's do, so it probably exaggerates differences between layers. The slab's free faces can set its gap. The melt's height is fixed by an assumed volume for each oxide, which the added thickness mostly repeats.", "note": "This is one small glass. Its step scatters from glass to glass by 0.6 to 1.2 V, depending on the layer, so only the mean of many is a prediction. A state's shares are as the DFT code divides it among the atoms, and another division would give other shares.", "zero_of_the_shifts": "The blank only adds HfO₂ to HfO₂, which should shift nothing, yet its vacuum step lies 0.26 ± 0.05 V from that of the stack with no layer, for an unknown cause. So the zero of these shifts is unsure by about that much, and those from the blank were mostly more negative than the measured ones. This layer's mean shift is negative from the blank and positive from the stack with no layer, so the calculation doesn't show which way it moves a threshold.", "threshold_shift_of_all_cells_V": {"mean": -0.134, "standard_error": 0.073, "cells": 125, "mean_from_the_stack_with_no_layer": 0.137}, "r2SCAN": {"vacuum_step_hafnia_less_silica_eV": -0.378, "slab_gap_eV": 3.979, "highest_filled_state_shares": {"Si": 0.0, "O": 0.96, "Hf": 0.04, "Mg": 0.0, "Be": 0.0}, "lowest_empty_state_shares": {"Si": 0.0, "O": 0.39, "Hf": 0.6, "Mg": 0.0, "Be": 0.01}, "threshold_shift_V": -1.401, "largest_force_left_eV_per_angstrom": 0.063, "dopants": {"Be": {"effective_coordination_number": 3.35, "oxygen_bond_angstrom": 1.59, "share_of_its_oxygens_on_Si": 0.38, "share_of_its_oxygens_on_Hf": 0.69}, "Mg": {"effective_coordination_number": 4.09, "oxygen_bond_angstrom": 2.004, "share_of_its_oxygens_on_Si": 0.35, "share_of_its_oxygens_on_Hf": 0.71}}, "Si_O_Si_bridges": 42, "oxygens_on_one_Si": 12, "O_O_bonds": 0}, "structure_from_the_learned_potentials": {"cell_angstrom": [10.5, 10.5, 28.0], "elements": "Si O O Si O O O O O O O O O O Si O O O O Si O Si O Si O O O Si O O Si O Si Si O O O O O Si O O Si Si Si Si Si O O O O O O Si Si O O O Si Si Si Si O O O O O O Si Si O O O O O Hf O O Hf Hf O O O Hf Hf O Hf O Hf O O Hf O O O O O O O O O O Hf Hf O Hf O Hf Hf Hf O O Hf O O O O O O O O Hf O O O O O O Hf O O Hf O Hf Hf O Hf O Hf Hf Hf O O O Mg O O O Be Mg O O O Be Mg Be O Be Mg O", "tags": "0110000011001011011111110101001001100110111010111110011011000011000001101222211212122212221112222212212111211111211122111211212112221111222121221111111111111111", "positions_angstrom": [[5.218, 5.362, 8.031], [0.686, 5.923, 11.336], [7.772, 3.827, 9.156], [4.324, 3.213, 6.142], [1.137, 1.319, 5.958], [6.629, 0.207, 6.16], [0.399, 10.289, 8.112], [4.559, 6.758, 7.472], [1.712, 5.358, 9.039], [0.628, 6.35, 15.369], [2.836, 3.386, 5.5], [2.194, 7.564, 6.688], [0.982, 8.047, 9.762], [7.838, 1.337, 8.278], [1.246, 3.775, 9.113], [8.89, 5.953, 10.153], [4.456, 1.588, 6.271], [9.108, 9.249, 9.886], [4.825, 7.168, 12.657], [9.05, 1.391, 12.249], [5.503, 5.14, 9.636], [4.055, 10.162, 9.362], [3.013, 0.91, 9.475], [5.506, 3.752, 10.539], [0.028, 6.51, 5.54], [7.045, 8.53, 11.638], [10.154, 7.907, 7.693], [9.614, 6.215, 11.608], [5.563, 3.87, 5.266], [4.366, 4.037, 7.565], [0.494, 2.192, 14.198], [4.326, 9.26, 6.319], [7.028, 4.199, 5.968], [9.043, 4.786, 9.045], [9.498, 7.769, 12.004], [3.38, 8.829, 8.684], [7.637, 2.713, 6.176], [2.433, 7.374, 13.421], [5.609, 1.213, 12.845], [1.472, 2.885, 6.236], [3.049, 6.813, 10.761], [4.535, 9.99, 10.921], [3.362, 6.58, 12.323], [0.607, 7.782, 6.37], [2.935, 2.114, 10.531], [0.201, 0.11, 6.491], [8.563, 8.965, 11.435], [3.926, 3.389, 10.515], [1.904, 1.602, 14.688], [5.886, 3.78, 12.131], [3.087, 5.044, 12.81], [1.792, 2.91, 7.828], [9.182, 0.542, 6.179], [1.576, 6.579, 10.146], [7.66, 2.262, 9.556], [9.522, 5.233, 7.589], [6.109, 2.324, 10.007], [1.569, 2.888, 10.427], [10.381, 8.952, 8.925], [7.81, 1.194, 6.676], [5.103, 0.162, 6.712], [3.623, 8.076, 7.258], [10.179, 3.717, 9.371], [8.638, 1.84, 10.756], [5.194, 0.178, 8.32], [0.514, 9.245, 5.655], [6.644, 5.122, 7.263], [0.252, 3.848, 5.763], [9.777, 5.136, 6.002], [4.358, 0.365, 12.292], [9.941, 1.388, 15.22], [8.309, 4.967, 5.28], [0.064, 1.793, 12.686], [5.469, 8.475, 20.909], [5.47, 5.756, 20.725], [1.972, 7.01, 22.307], [1.971, 5.757, 20.725], [8.697, 9.212, 17.154], [9.026, 8.002, 18.749], [5.467, 1.755, 22.298], [8.874, 1.895, 17.473], [3.717, 0.462, 22.663], [4.467, 1.653, 16.351], [7.218, 9.593, 21.195], [0.219, 4.348, 21.212], [1.966, 3.23, 20.916], [3.914, 8.241, 14.546], [7.216, 2.902, 22.732], [8.966, 1.755, 22.301], [8.969, 3.233, 20.92], [3.843, 9.23, 19.013], [2.321, 5.179, 14.78], [5.956, 8.622, 14.24], [7.218, 8.157, 22.729], [1.962, 0.506, 20.712], [8.973, 5.761, 20.731], [8.966, 0.508, 20.712], [1.971, 8.477, 20.908], [7.165, 0.232, 15.578], [0.217, 2.902, 22.734], [5.467, 0.504, 20.711], [8.096, 2.169, 13.324], [3.719, 4.345, 21.205], [2.654, 2.281, 16.365], [4.029, 6.453, 18.308], [5.257, 7.859, 18.858], [3.72, 8.158, 22.728], [2.176, 5.355, 18.519], [8.961, 4.284, 18.108], [9.406, 5.508, 14.771], [6.042, 7.643, 16.956], [2.124, 4.282, 16.76], [5.47, 7.009, 22.308], [3.776, 6.376, 15.407], [3.574, 4.066, 19.123], [0.651, 9.098, 16.294], [7.216, 0.46, 22.668], [3.722, 5.713, 22.68], [1.584, 0.809, 17.451], [6.226, 2.734, 14.724], [3.211, 1.545, 12.035], [3.72, 9.593, 21.191], [7.284, 4.2, 19.084], [0.547, 3.83, 14.407], [7.22, 5.714, 22.685], [8.65, 4.104, 16.022], [8.97, 8.48, 20.917], [0.292, 4.444, 18.976], [8.012, 2.078, 15.551], [5.469, 3.229, 20.913], [0.227, 5.714, 22.688], [1.966, 1.755, 22.3], [8.338, 7.137, 14.992], [2.202, 9.247, 17.739], [7.306, 8.606, 15.754], [1.507, 7.247, 17.747], [0.221, 9.595, 21.193], [0.214, 0.46, 22.668], [8.972, 7.012, 22.313], [10.103, 0.235, 17.182], [7.219, 4.347, 21.21], [3.667, 3.568, 14.858], [3.717, 2.903, 22.729], [0.224, 8.158, 22.727], [5.07, 5.881, 16.704], [3.456, 9.128, 16.243], [3.879, 10.062, 13.589], [9.016, 6.279, 17.798], [6.083, 8.073, 12.697], [5.355, 0.665, 14.845], [0.082, 9.456, 18.91], [8.894, 10.289, 12.32], [5.525, 4.076, 16.879], [5.084, 3.182, 15.73], [4.063, 3.372, 12.924], [0.756, 7.545, 16.372], [9.109, 5.308, 12.83], [6.532, 2.559, 13.12], [5.437, 3.636, 18.734], [7.192, 8.538, 19.202]]}, "structure_after_r2SCAN": {"cell_angstrom": [10.5, 10.5, 28.0], "elements": "Si O O Si O O O O O O O O O O Si O O O O Si O Si O Si O O O Si O O Si O Si Si O O O O O Si O O Si Si Si Si Si O O O O O O Si Si O O O Si Si Si Si O O O O O O Si Si O O O O O Hf O O Hf Hf O O O Hf Hf O Hf O Hf O O Hf O O O O O O O O O O Hf Hf O Hf O Hf Hf Hf O O Hf O O O O O O O O Hf O O O O O O Hf O O Hf O Hf Hf O Hf O Hf Hf Hf O O O Mg O O O Be Mg O O O Be Mg Be O Be Mg O", "tags": "0110000011001011011111110101001001100110111010111110011011000011000001101222211212122212221112222212212111211111211122111211212112221111222121221111111111111111", "positions_angstrom": [[5.218, 5.362, 8.031], [0.738, 5.935, 11.351], [7.793, 3.832, 9.187], [4.324, 3.213, 6.142], [1.137, 1.319, 5.958], [6.629, 0.207, 6.16], [0.399, 10.289, 8.112], [4.559, 6.758, 7.472], [1.706, 5.37, 9.031], [0.789, 6.33, 15.322], [2.836, 3.386, 5.5], [2.194, 7.564, 6.688], [0.991, 8.054, 9.758], [7.838, 1.337, 8.278], [1.272, 3.78, 9.117], [8.953, 5.947, 10.15], [4.456, 1.588, 6.271], [9.12, 9.254, 9.878], [4.927, 7.164, 12.59], [9.15, 1.385, 12.212], [5.526, 5.151, 9.625], [4.056, 10.162, 9.357], [3.024, 0.918, 9.477], [5.559, 3.754, 10.514], [0.028, 6.51, 5.54], [7.085, 8.578, 11.612], [10.154, 7.907, 7.693], [9.661, 6.209, 11.611], [5.563, 3.87, 5.266], [4.366, 4.037, 7.565], [0.627, 2.177, 14.122], [4.326, 9.26, 6.319], [7.028, 4.199, 5.968], [9.078, 4.773, 9.052], [9.524, 7.762, 11.996], [3.38, 8.829, 8.684], [7.637, 2.713, 6.176], [2.543, 7.406, 13.368], [5.742, 1.183, 12.754], [1.472, 2.885, 6.236], [3.09, 6.817, 10.724], [4.56, 9.974, 10.897], [3.455, 6.592, 12.278], [0.607, 7.782, 6.37], [2.984, 2.129, 10.53], [0.201, 0.11, 6.491], [8.611, 8.974, 11.434], [3.975, 3.405, 10.506], [2.035, 1.586, 14.613], [5.986, 3.767, 12.09], [3.203, 5.053, 12.768], [1.792, 2.91, 7.828], [9.182, 0.542, 6.179], [1.602, 6.592, 10.146], [7.678, 2.256, 9.556], [9.522, 5.233, 7.589], [6.118, 2.313, 9.967], [1.624, 2.917, 10.436], [10.381, 8.952, 8.925], [7.81, 1.194, 6.676], [5.103, 0.162, 6.712], [3.623, 8.076, 7.258], [10.202, 3.682, 9.346], [8.671, 1.812, 10.729], [5.194, 0.178, 8.32], [0.514, 9.245, 5.655], [6.644, 5.122, 7.263], [0.252, 3.848, 5.763], [9.777, 5.136, 6.002], [4.449, 0.366, 12.261], [10.067, 1.373, 15.133], [8.309, 4.967, 5.28], [0.174, 1.789, 12.606], [5.71, 8.473, 20.811], [5.711, 5.754, 20.627], [2.213, 7.008, 22.208], [2.212, 5.755, 20.627], [8.878, 9.186, 17.103], [9.261, 7.948, 18.674], [5.708, 1.753, 22.2], [9.059, 1.891, 17.4], [3.958, 0.46, 22.565], [4.607, 1.624, 16.28], [7.459, 9.591, 21.097], [0.46, 4.346, 21.114], [2.207, 3.228, 20.818], [4.028, 8.236, 14.512], [7.457, 2.9, 22.634], [9.207, 1.753, 22.202], [9.21, 3.231, 20.821], [4.069, 9.168, 18.926], [2.458, 5.158, 14.749], [6.075, 8.6, 14.215], [7.459, 8.155, 22.63], [2.203, 0.504, 20.613], [9.214, 5.759, 20.633], [9.207, 0.506, 20.614], [2.212, 8.475, 20.81], [7.323, 0.225, 15.537], [0.458, 2.9, 22.636], [5.708, 0.502, 20.612], [8.214, 2.177, 13.281], [3.96, 4.343, 21.107], [2.797, 2.241, 16.3], [4.228, 6.402, 18.211], [5.473, 7.769, 18.813], [3.961, 8.156, 22.629], [2.392, 5.324, 18.444], [9.184, 4.229, 18.045], [9.549, 5.51, 14.758], [6.22, 7.623, 16.893], [2.272, 4.242, 16.695], [5.711, 7.007, 22.209], [3.922, 6.355, 15.341], [3.804, 4.042, 19.031], [0.823, 9.062, 16.239], [7.457, 0.458, 22.569], [3.963, 5.712, 22.582], [1.748, 0.779, 17.378], [6.34, 2.688, 14.652], [3.306, 1.554, 12.023], [3.961, 9.591, 21.093], [7.495, 4.194, 18.991], [0.68, 3.812, 14.336], [7.461, 5.712, 22.587], [8.793, 4.095, 15.969], [9.211, 8.478, 20.819], [0.514, 4.412, 18.907], [8.147, 2.085, 15.498], [5.71, 3.227, 20.815], [0.468, 5.712, 22.59], [2.207, 1.753, 22.201], [8.496, 7.14, 14.961], [2.37, 9.223, 17.736], [7.466, 8.608, 15.714], [1.697, 7.218, 17.694], [0.462, 9.593, 21.095], [0.455, 0.458, 22.57], [9.213, 7.01, 22.215], [10.278, 0.205, 17.097], [7.46, 4.345, 21.112], [3.809, 3.546, 14.808], [3.958, 2.901, 22.63], [0.465, 8.156, 22.629], [5.265, 5.852, 16.598], [3.59, 9.109, 16.204], [4.004, 10.071, 13.57], [9.254, 6.233, 17.706], [6.163, 8.08, 12.684], [5.518, 0.632, 14.786], [0.307, 9.434, 18.835], [8.991, 10.285, 12.314], [5.719, 4.039, 16.783], [5.219, 3.135, 15.667], [4.165, 3.371, 12.89], [0.945, 7.522, 16.321], [9.169, 5.294, 12.828], [6.64, 2.53, 13.071], [5.659, 3.592, 18.637], [7.422, 8.433, 19.124]]}, "run_times": ["melt and quench of 2 cells with the learned potential PET-MAD, 64 runs (160 atoms): 2,148 to 7,943 s each on 4 vCPUs (AMD EPYC, Intel Xeon).", "r²SCAN relaxation, 126 runs (160 atoms): 101 to 791 s each on 16 vCPUs (AMD EPYC, Intel Xeon).", "HSE06 single point, 4 runs (160 atoms): 426 to 880 s each on 16 vCPUs (AMD EPYC, Intel Xeon)."]}